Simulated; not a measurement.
{"material": "amorphous SiO₂/largely crystalline HfO₂ with an oxide layer of 50% Na and 50% Ti", "family": "dipole layers between amorphous silica and largely crystalline hafnia", "design": {"dopant": "Ti", "codopant": "Na", "share": 50}, "added_cations_1e14_per_cm2": {"Na": 3.63, "Ti": 3.63}, "method": "Learned potentials made this structure. NEP89 quenched the two films, and PET-MAD relaxed them, and then, with every mass set to 25 u, melted the middle of the stack at 5000 K, held it at 3200 K for 4.5 ps, cooled it to 1400 K in 9 ps and then to 100 K, and relaxed it. r²SCAN at 500 eV (PAW, Γ point, dipole correction) then relaxed it for up to 12 steps, towards 0.12 eV/Å. Atoms tagged 0 stayed where the potentials put them, and those tagged 2 moved as one body. The undoped stacks' and crystalline oxides' values were calculated beforehand in the DFT code, with the same PAW files. A threshold shift is the vacuum step of a blank, which is the same stack with a layer of HfO₂, less this stack's.", "check_against_measurements": "This method missed its check: for six elements, differences between mean shifts were 0.32 V off, where 0.25 was allowed and predicting no change gives 0.44. That supports a large change's direction, and not its size. The other quantities are unchecked. No measured shift was compared for Na. Measured with Ti alone, in other stacks: about +0.25 V for 1 nm of its oxide (Maeng et al., Applied Physics Letters 96, 082905, 2010).", "limits": "There is no silicon channel, gate metal or fixed charge, and the layer was put at the interface by hand. The potentials have no explicit long-range electrostatics. PET-MAD's energies favour large dipoles more than r²SCAN's do, so it probably exaggerates differences between layers. The slab's free faces can set its gap. The melt's height is fixed by an assumed volume for each oxide, which the added thickness mostly repeats.", "note": "This is one small glass. Its step scatters from glass to glass by 0.6 to 1.2 V, depending on the layer, so only the mean of many is a prediction. A state's shares are as the DFT code divides it among the atoms, and another division would give other shares.", "zero_of_the_shifts": "The blank only adds HfO₂ to HfO₂, which should shift nothing, yet its vacuum step lies 0.26 ± 0.05 V from that of the stack with no layer, for an unknown cause. So the zero of these shifts is unsure by about that much, and those from the blank were mostly more negative than the measured ones.", "threshold_shift_of_all_cells_V": {"mean": -0.97, "standard_error": 0.075, "cells": 127, "mean_from_the_stack_with_no_layer": -0.704}, "r2SCAN": {"vacuum_step_hafnia_less_silica_eV": -0.682, "slab_gap_eV": 3.561, "highest_filled_state_shares": {"Si": 0.0, "O": 0.95, "Hf": 0.04, "Na": 0.0, "Ti": 0.0}, "lowest_empty_state_shares": {"Si": 0.01, "O": 0.21, "Hf": 0.04, "Na": 0.0, "Ti": 0.74}, "threshold_shift_V": -1.184, "largest_force_left_eV_per_angstrom": 0.113, "dopants": {"Na": {"effective_coordination_number": 4.97, "oxygen_bond_angstrom": 2.424, "share_of_its_oxygens_on_Si": 0.62, "share_of_its_oxygens_on_Hf": 0.5}, "Ti": {"effective_coordination_number": 4.25, "oxygen_bond_angstrom": 1.846, "share_of_its_oxygens_on_Si": 0.6, "share_of_its_oxygens_on_Hf": 0.33}}, "Si_O_Si_bridges": 38, "oxygens_on_one_Si": 20, "O_O_bonds": 0}, "structure_from_the_learned_potentials": {"cell_angstrom": [10.5, 10.5, 28.0], "elements": "Si O O O O Si O Si O O O O O O O O Si O O O O Si Si O Si Si Si Si O O O O O O O O O Si O O O Si Si O O O Si O Si Si Si Si O O Si O O O O O O O Si Si O O Si Si O Si O O O O O O O Hf O O O O O O Hf Hf Hf Hf Hf Hf Hf O O Hf Hf Hf Hf Hf Hf Hf Hf Hf Hf O O O O O Hf O O O Hf O O Hf O O O O O O O O O O O O O Hf O O Hf O O O O O Hf O O O O O Na Ti O Na Ti Ti O O Na O O O O Na O Ti O O", "tags": "000001100110010111111111100010001000000110111110011101001001010011111110221112121112121112222121111112212212211121221112221222122211222211122112111111111111111111", "positions_angstrom": [[9.438, 1.567, 7.15], [3.667, 6.087, 7.309], [10.252, 8.343, 5.529], [7.912, 2.169, 7.303], [0.241, 3.894, 8.431], [0.093, 9.148, 11.673], [7.13, 2.729, 14.351], [0.986, 3.529, 7.058], [6.335, 0.138, 7.064], [6.964, 2.646, 10.704], [5.315, 8.303, 15.007], [3.45, 8.221, 8.833], [4.907, 9.695, 5.172], [1.164, 2.211, 10.622], [9.073, 8.654, 8.029], [1.681, 8.907, 11.934], [2.003, 2.206, 18.121], [4.028, 10.13, 16.512], [1.104, 4.979, 10.378], [2.672, 8.571, 14.855], [2.332, 2.795, 14.792], [6.187, 7.69, 10.765], [7.75, 1.45, 13.581], [7.217, 3.608, 17.019], [10.18, 4.912, 9.545], [6.342, 1.71, 7.419], [2.511, 9.424, 8.242], [1.383, 8.343, 5.733], [5.503, 9.105, 11.326], [2.467, 2.821, 7.18], [5.47, 8.047, 7.113], [5.261, 2.635, 6.603], [7.438, 4.508, 12.504], [9.355, 0.16, 6.369], [1.267, 4.969, 6.383], [10.402, 2.577, 6.294], [9.43, 6.233, 8.769], [3.481, 10.419, 5.584], [10.253, 1.352, 8.544], [1.845, 10.401, 9.331], [5.383, 6.89, 9.536], [2.72, 5.62, 6.063], [4.111, 9.37, 15.08], [9.124, 4.164, 10.521], [5.67, 1.756, 8.882], [6.602, 6.887, 12.128], [2.033, 3.621, 10.647], [7.583, 8.795, 5.784], [6.082, 9.27, 6.249], [5.263, 10.422, 12.308], [7.43, 5.955, 13.206], [9.05, 7.724, 9.358], [2.229, 6.995, 5.299], [10.257, 0.057, 10.852], [9.071, 9.065, 6.44], [2.196, 9.582, 5.014], [2.504, 3.831, 12.192], [1.453, 8.596, 7.339], [3.56, 4.339, 5.396], [7.595, 8.08, 10.013], [3.37, 10.364, 7.224], [10.092, 8.039, 10.562], [4.518, 7.212, 8.121], [3.714, 2.834, 6.083], [8.304, 0.5, 14.753], [3.667, 6.685, 12.526], [0.816, 2.526, 15.254], [8.084, 3.418, 11.536], [3.35, 3.266, 9.776], [0.665, 0.911, 9.806], [6.746, 0.467, 12.717], [3.457, 1.497, 5.153], [0.291, 9.856, 20.959], [3.796, 2.082, 21.168], [9.909, 9.259, 13.114], [1.123, 6.562, 13.645], [5.516, 8.622, 19.341], [7.294, 0.61, 22.548], [5.146, 0.594, 18.911], [7.29, 9.855, 20.961], [4.044, 7.644, 17.485], [1.566, 3.173, 19.328], [3.437, 2.772, 17.634], [5.542, 7.016, 22.979], [7.084, 9.855, 18.798], [3.794, 0.608, 22.547], [9.84, 9.85, 15.079], [8.958, 7.387, 17.6], [0.425, 9.724, 18.737], [2.042, 8.447, 21.444], [9.043, 3.2, 21.464], [9.041, 4.574, 22.933], [2.044, 1.76, 22.983], [10.298, 5.811, 14.91], [5.543, 8.446, 21.444], [0.202, 4.792, 18.857], [2.145, 6.999, 17.3], [5.813, 7.065, 16.453], [5.666, 2.188, 17.819], [3.874, 9.604, 18.567], [3.459, 4.013, 15.897], [7.292, 5.866, 22.558], [3.792, 5.867, 22.558], [5.119, 2.634, 15.924], [9.042, 7.015, 22.979], [5.541, 9.821, 22.911], [2.025, 0.624, 18.497], [2.04, 4.574, 22.933], [5.544, 3.198, 21.464], [2.187, 8.681, 19.265], [4.305, 10.223, 13.637], [7.255, 6.176, 17.621], [0.292, 5.866, 22.557], [7.218, 8.592, 17.213], [3.791, 4.606, 20.979], [0.293, 0.61, 22.547], [0.872, 2.589, 16.957], [4.938, 5.238, 16.668], [0.481, 1.031, 14.747], [0.292, 4.608, 20.977], [5.542, 4.574, 22.932], [7.293, 4.608, 20.978], [1.963, 5.787, 18.76], [0.293, 2.085, 21.168], [9.045, 9.819, 22.912], [2.041, 7.016, 22.977], [5.792, 3.578, 19.266], [3.793, 7.33, 21.162], [0.292, 7.329, 21.16], [9.043, 8.445, 21.444], [8.984, 8.901, 19.215], [10.061, 10.367, 17.079], [2.045, 3.198, 21.464], [9.044, 1.758, 22.986], [7.292, 7.329, 21.161], [7.295, 2.084, 21.169], [10.074, 5.585, 16.991], [5.069, 4.24, 11.368], [7.564, 4.625, 18.85], [5.546, 1.759, 22.986], [2.044, 9.821, 22.912], [4.546, 1.147, 11.494], [9.147, 6.046, 19.278], [3.788, 9.855, 20.959], [7.859, 0.472, 10.519], [3.983, 4.862, 12.578], [7.348, 1.07, 17.915], [2.539, 1.428, 12.972], [2.342, 7.707, 13.188], [6.33, 3.936, 15.393], [4.582, 4.359, 14.216], [8.966, 6.242, 13.512], [4.227, 5.579, 19.111], [2.106, 5.563, 15.926], [8.721, 2.168, 12.448], [0.472, 8.005, 17.714], [10.331, 3.75, 14.859], [9.018, 2.048, 16.972], [9.122, 3.41, 19.205], [5.044, 2.6, 10.392], [9.541, 7.804, 15.629], [6.731, 5.829, 14.724]]}, "structure_after_r2SCAN": {"cell_angstrom": [10.5, 10.5, 28.0], "elements": "Si O O O O Si O Si O O O O O O O O Si O O O O Si Si O Si Si Si Si O O O O O O O O O Si O O O Si Si O O O Si O Si Si Si Si O O Si O O O O O O O Si Si O O Si Si O Si O O O O O O O Hf O O O O O O Hf Hf Hf Hf Hf Hf Hf O O Hf Hf Hf Hf Hf Hf Hf Hf Hf Hf O O O O O Hf O O O Hf O O Hf O O O O O O O O O O O O O Hf O O Hf O O O O O Hf O O O O O Na Ti O Na Ti Ti O O Na O O O O Na O Ti O O", "tags": "000001100110010111111111100010001000000110111110011101001001010011111110221112121112121112222121111112212212211121221112221222122211222211122112111111111111111111", "positions_angstrom": [[9.438, 1.567, 7.15], [3.667, 6.087, 7.309], [10.252, 8.343, 5.529], [7.912, 2.169, 7.303], [0.241, 3.894, 8.431], [0.135, 9.157, 11.559], [7.192, 2.638, 14.14], [0.986, 3.529, 7.058], [6.335, 0.138, 7.064], [6.952, 2.645, 10.619], [5.399, 8.276, 14.756], [3.45, 8.221, 8.833], [4.907, 9.695, 5.172], [1.185, 2.227, 10.617], [9.073, 8.654, 8.029], [1.734, 9.061, 11.843], [2.101, 2.117, 17.786], [4.169, 10.161, 16.273], [1.118, 5.007, 10.338], [2.747, 8.498, 14.732], [2.455, 2.699, 14.493], [6.207, 7.685, 10.696], [7.81, 1.368, 13.396], [7.282, 3.562, 16.709], [10.189, 4.93, 9.527], [6.342, 1.71, 7.419], [2.511, 9.424, 8.242], [1.383, 8.343, 5.733], [5.511, 9.109, 11.168], [2.467, 2.821, 7.18], [5.47, 8.047, 7.113], [5.261, 2.635, 6.603], [7.414, 4.474, 12.418], [9.355, 0.16, 6.369], [1.267, 4.969, 6.383], [10.402, 2.577, 6.294], [9.43, 6.233, 8.769], [3.481, 10.419, 5.584], [10.253, 1.352, 8.544], [1.86, 10.428, 9.312], [5.415, 6.873, 9.485], [2.72, 5.62, 6.063], [4.19, 9.326, 14.89], [9.131, 4.165, 10.473], [5.65, 1.702, 8.859], [6.622, 6.88, 12.05], [2.051, 3.646, 10.582], [7.583, 8.795, 5.784], [6.082, 9.27, 6.249], [5.284, 10.411, 12.152], [7.522, 5.949, 13.052], [9.08, 7.72, 9.337], [2.229, 6.995, 5.299], [10.246, 0.069, 10.792], [9.071, 9.065, 6.44], [2.196, 9.582, 5.014], [2.599, 3.917, 12.083], [1.453, 8.596, 7.339], [3.56, 4.339, 5.396], [7.642, 8.067, 10.003], [3.37, 10.364, 7.224], [10.205, 8.037, 10.449], [4.518, 7.212, 8.121], [3.714, 2.834, 6.083], [8.387, 0.436, 14.562], [3.777, 6.817, 12.245], [0.929, 2.433, 14.926], [8.087, 3.395, 11.448], [3.331, 3.258, 9.674], [0.68, 0.933, 9.791], [6.782, 0.401, 12.552], [3.457, 1.497, 5.153], [0.412, 9.758, 20.608], [3.917, 1.985, 20.817], [9.875, 9.152, 12.946], [1.226, 6.584, 13.3], [5.661, 8.528, 18.983], [7.416, 0.512, 22.197], [5.291, 0.523, 18.638], [7.411, 9.758, 20.61], [4.132, 7.632, 17.171], [1.675, 3.081, 18.995], [3.525, 2.7, 17.298], [5.663, 6.919, 22.628], [7.21, 9.783, 18.448], [3.915, 0.511, 22.196], [9.908, 9.777, 14.875], [9.057, 7.277, 17.293], [0.54, 9.629, 18.438], [2.164, 8.35, 21.093], [9.164, 3.103, 21.113], [9.162, 4.477, 22.582], [2.165, 1.662, 22.632], [10.454, 5.73, 14.606], [5.664, 8.349, 21.093], [0.312, 4.687, 18.502], [2.255, 6.978, 16.952], [5.907, 7.025, 16.201], [5.744, 2.079, 17.472], [3.998, 9.538, 18.309], [3.515, 3.984, 15.591], [7.413, 5.769, 22.207], [3.913, 5.769, 22.207], [5.174, 2.626, 15.585], [9.163, 6.918, 22.628], [5.662, 9.723, 22.56], [2.127, 0.545, 18.182], [2.162, 4.477, 22.582], [5.665, 3.101, 21.114], [2.302, 8.578, 18.93], [4.298, 10.17, 13.442], [7.29, 6.139, 17.428], [0.413, 5.768, 22.206], [7.381, 8.534, 16.851], [3.912, 4.509, 20.628], [0.415, 0.512, 22.196], [0.968, 2.515, 16.629], [4.979, 5.202, 16.399], [0.592, 0.927, 14.438], [0.413, 4.51, 20.626], [5.663, 4.477, 22.581], [7.414, 4.511, 20.627], [2.075, 5.666, 18.325], [0.414, 1.987, 20.817], [9.167, 9.722, 22.561], [2.162, 6.918, 22.626], [5.903, 3.443, 18.933], [3.914, 7.233, 20.811], [0.413, 7.232, 20.809], [9.164, 8.348, 21.093], [9.095, 8.803, 18.887], [10.158, 10.329, 16.828], [2.166, 3.101, 21.113], [9.165, 1.661, 22.635], [7.413, 7.232, 20.81], [7.416, 1.987, 20.818], [10.1, 5.443, 16.649], [5.116, 4.357, 11.098], [7.666, 4.529, 18.538], [5.667, 1.662, 22.635], [2.165, 9.724, 22.561], [4.562, 1.166, 11.398], [9.287, 5.944, 18.953], [3.909, 9.757, 20.608], [7.862, 0.485, 10.37], [4.072, 4.986, 12.342], [7.428, 0.978, 17.507], [2.53, 1.27, 12.72], [2.44, 7.766, 12.981], [6.399, 3.908, 15.111], [4.677, 4.438, 13.956], [9.086, 6.172, 13.227], [4.304, 5.384, 18.711], [2.132, 5.538, 15.547], [8.762, 2.11, 12.268], [0.571, 7.918, 17.406], [10.46, 3.661, 14.5], [9.102, 2.015, 16.645], [9.233, 3.305, 18.85], [5.04, 2.627, 10.308], [9.698, 7.7, 15.348], [6.87, 5.854, 14.579]]}, "run_times": ["melt and quench of 2 cells with the learned potential PET-MAD, 64 runs (162 atoms): 1,758 to 5,861 s each on 4 vCPUs (AMD EPYC, Intel Xeon).", "r²SCAN relaxation, 127 runs (162 atoms): 90 to 885 s each on 16 vCPUs (AMD EPYC, Intel Xeon).", "HSE06 single point, 4 runs (162 atoms): 445 to 780 s each on 16 vCPUs (AMD EPYC, Intel Xeon)."]}